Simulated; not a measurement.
{"formula": "Nb4SnB2P", "space_group": "P-6m2", "property": "Mössbauer parameters", "of": {"nucleus": "119Sn"}, "method": {"name": "r²SCAN", "program": "dft", "known_error": "In our tests its isomer shifts missed 27 measured ones by 0.12 mm/s on average, and its splittings were typically a quarter off, and too large for tin(II)."}, "notes": ["The parameters are for atoms at rest. Velocities are for the γ ray of 23.87 keV. The splitting has the sign of eQVzz, for the excited level's tabulated quadrupole moment Q of −132 mb (Stone, IAEA, INDC(NDS)-0833, 2021).", "The isomer shift is against CaSnO₃ or SnO₂, from the density at the nucleus by a straight line that is fitted to the measured shifts of 27 sites. How well it ranks similar crystals hasn't been tested.", "Spin–orbit coupling is left out, which can move the gradients at and beside Sn. In our tests it moved some heavy elements' by next to nothing, and Bi's in Bi₂Se₃ by over half.", "The remaining notes are on the crystal's structure and ground state.", "r²SCAN puts grey tin, the reference for Sn, about 0.1 eV per atom too far below white tin, the metal (against the real difference in Mehl et al., arXiv:2010.07168). So a metal's formation energy can be about 0.1 eV too high for each Sn atom, as our fit to measured intermetallics also finds, with a wide scatter. That changes its energy above the hull only where elemental Sn is a competing phase."], "values": {"sites": {"Sn": {"isomer_shift_mm_per_s": 1.95, "quadrupole_splitting_mm_per_s": 2.3, "Vzz_1e21_V_per_m2": -27.8, "asymmetry": 0, "Vzz_axis": "along c"}}}, "structure": {"cell": {"a": 3.326, "c": 12.785}, "sites": [["Nb", "2g", 0, 0, 0.368], ["Nb", "2h", "1/3", "2/3", 0.1767], ["Sn", "1a", 0, 0, 0], ["B", "2i", "2/3", "1/3", 0.2693], ["P", "1d", "1/3", "2/3", 0.5]], "relaxed_in": "r²SCAN", "starting_structure": "a calculated one from the Open Quantum Materials Database"}, "ground_state": {"method": "r²SCAN", "program": "dft", "energy_above_hull_meV_per_atom": 59, "magnetic_order": "none"}, "notes_on_the_results": {"notes": ["By Löwdin's projections, Sn's valence shell holds 1.36 s and 2.72 p electrons, of which the p orbital along the axis of Vzz holds 1.12 electrons, and the two across it 0.80 each on average. These counts move charge from anions to cations, so they compare only between sites with like neighbours, and to about 0.03 electron. In our tests such counts followed large changes of a gradient, but not always those of about 10%. In a few test crystals an s electron was worth about +3.6 mm/s of shift, and a p electron −0.4."]}, "run_times": {"this_property": ["r²SCAN single point with electric field gradients (8 atoms, 4,375 k-points): 15 s on 16 vCPUs (AMD EPYC).", "r²SCAN single point with electric field gradients (8 atoms, 1,805 k-points): 24 s on 4 vCPUs (AMD EPYC).", "r²SCAN single point (8 atoms, 900 k-points): 22 s on 4 vCPUs (AMD EPYC).", "Together these used 7.1 vCPU-minutes."]}}